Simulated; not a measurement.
{"material": "amorphous Al₇₅Hf₂₅ oxynitride with 12% N", "family": "amorphous high-κ oxides", "design": {"base": "Al", "second": "Hf", "second_percent": 25, "third": null, "third_percent": 0, "fourth": null, "fourth_percent": 0, "nitrogen": 12}, "nominal_atomic_percent": {"Al": 29.61, "Hf": 9.87, "N": 7.26, "O": 53.26}, "method": "One cell of this glass, which learned potentials quenched from the melt and DFT then relaxed. One cell's values scatter about the glass's. Springs kept the hot anions from pairing. So fast a quench leaves more disorder than a real glass has, and the composition may really crystallise or unmix. VASP then calculated the cells in r²SCAN+rVV10 at one k-point, without spin. A cell counts as relaxed if no force is over 0.15 eV/Å. A learned potential proposes how the ions follow a strain or a field, and directions in which it slides are pinned. That can leave one cell's modulus a fifth too high. The moduli are Voigt's averages, an upper bound. Neighbours are counted within 1.32 times the cation's usual distance to its three nearest anions, and their means are over the cations. The mean bond length averages each kind of bond's median. The formation energy is from the elements' crystals and molecules, whose runs had their own cutoff and k-meshes, with no correction. The electrons' responses are plain r²SCAN's. The spectrum is of independent electrons on a finer mesh, with the empty bands raised by HSE06's shift. Tauc's line is fitted where α is 30,000 to 200,000 per cm, and no gap is given where it ends well below the cells' lowest transitions. The index is at 633 nm, from ε∞ in a finite field, with that spectrum's dispersion.", "check_against_measurements": {"summary": "Against measurements on dense films and bulk glasses of oxides and oxynitrides, this method's mean error, and its root-mean-square error in a change, were: density 1% low and 5% (45 cases); Young's modulus 18% low and 21% (29 cases); index 1% high and 3% (34 cases); dielectric constant κ 3% low and 37% (76 cases); Tauc gap 13% low and 23% (31 cases, and 1 with no value). Over amorphous materials of all sorts, they were 1% high and 2% for 50 bond lengths, and 1% high and 13% for 53 coordination numbers. No formation energy or thermal conductivity was compared.", "properties": {"density": {"bar": "met", "least_change_taken_as_resolved": "12%"}, "Young's modulus": {"bar": "missed, with an error in a change of 21% (23% among films), against a bar of 11% and 64% for predicting no change", "least_change_taken_as_resolved": "26%"}, "refractive index": {"bar": "missed, with an error in a change of 4.1% among films, against a bar of 3.5% and 19% for predicting no change", "least_change_taken_as_resolved": "7%"}, "dielectric constant κ": {"bar": "missed, with an error in a change of 37% (45% among films), against a bar of 15% and 90% for predicting no change", "least_change_taken_as_resolved": "57%"}, "Tauc gap": {"bar": "missed, with an error in a change of 23%, against a bar of 9% and 39% for predicting no change", "least_change_taken_as_resolved": "26%"}, "mean bond length": {"bar": "missed, with an error in a change of 2.7% among films, against a bar of 2% and 22% for predicting no change", "least_change_taken_as_resolved": "4%"}, "mean coordination number": {"bar": "missed, with an error in a change of 13% (15% among films), against a bar of 10% and 69% for predicting no change", "least_change_taken_as_resolved": "17%"}}}, "atoms_in_the_cell": {"Al": 29, "Hf": 9, "N": 7, "O": 51}, "density_g_per_cm3": 4.814, "youngs_modulus_gpa": 155.942, "mean_coordination": 4.789, "mean_bond_length_angstrom": 1.91, "formation_energy_ev_per_atom": -3.075, "static_dielectric_constant": 9.508, "refractive_index": 1.815, "tauc_gap_ev": 5.438, "bulk_modulus_gpa": 122.207, "shear_modulus_gpa": 60.568, "electronic_dielectric_constant": 3.221, "hse06_gap_between_levels_at_gamma_ev": 4.549, "failures": [], "structure_from_the_learned_potential": {"cubic_cell_side_angstrom": 10.445, "positions_angstrom": {"Al": [[3.804, 9.082, 9.451], [5.755, 7.96, 7.397], [2.919, 3.26, 4.346], [7.917, 3.212, 7.09], [8.964, 7.581, 8.726], [6.283, 8.175, 4.358], [5.122, 1.319, 0.387], [9.562, 9.38, 0.012], [9.731, 4.156, 9.868], [4.367, 4.22, 0.384], [1.619, 5.932, 3.408], [4.521, 5.611, 3.393], [7.59, 5.956, 3.79], [0.445, 9.794, 5.009], [10.235, 1.932, 3.211], [9.724, 7.02, 1.305], [3.329, 6.461, 7.605], [4.837, 3.792, 6.341], [8.356, 6.821, 6.221], [7.244, 3.452, 10.026], [9.091, 1.554, 1.037], [6.809, 5.276, 8.358], [3.804, 0.669, 2.729], [5.702, 3.234, 3.299], [6.921, 0.858, 3.199], [0.82, 6.307, 6.474], [9.911, 4.374, 5.142], [9.557, 1.23, 6.302], [8.702, 4.218, 2.322]], "Hf": [[1.838, 1.534, 10.247], [6.048, 0.693, 5.99], [1.705, 6.558, 10.222], [1.945, 8.884, 2.013], [0.519, 9.736, 8.001], [3.227, 8.563, 5.044], [7.203, 0.205, 8.896], [1.881, 3.842, 7.838], [2.829, 1.059, 6.788]], "N": [[7.307, 6.946, 7.771], [7.718, 1.358, 7.263], [5.469, 1.416, 2.201], [8.319, 4.166, 8.66], [8.652, 3.33, 0.745], [4.584, 4.117, 4.564], [4.322, 7.662, 8.434]], "O": [[6.539, 9.901, 4.212], [8.619, 7.737, 0.061], [9.851, 7.194, 7.095], [5.13, 10.205, 9.949], [8.878, 9.405, 8.642], [8.375, 5.298, 5.333], [0.398, 4.578, 6.693], [2.656, 0.303, 1.322], [3.015, 1.58, 3.94], [6.457, 1.93, 9.834], [10.256, 5.72, 0.036], [2.844, 8.207, 0.319], [1.136, 6.773, 1.866], [9.646, 9.826, 6.229], [1.695, 5.969, 8.244], [5.152, 7.801, 5.669], [0.427, 5.981, 4.713], [6.284, 9.621, 7.436], [2.786, 2.175, 8.496], [1.283, 8.719, 3.955], [6.408, 4.207, 6.975], [2.423, 7.06, 6.198], [3.761, 4.764, 7.381], [0.414, 8.093, 9.301], [8.292, 0.212, 0.28], [0.589, 1.265, 7.35], [3.697, 9.384, 3.197], [3.805, 2.51, 0.306], [9.906, 3.637, 3.476], [3.037, 5.179, 10.344], [6.511, 2.01, 4.511], [2.565, 10.17, 8.673], [7.184, 4.257, 3.175], [3.199, 6.788, 3.607], [0.142, 1.016, 4.607], [7.883, 7.601, 4.73], [1.783, 9.688, 6.212], [8.822, 6.015, 2.448], [0.359, 1.732, 1.544], [0.316, 0.243, 9.868], [2.331, 2.926, 6.028], [9.16, 2.901, 5.874], [0.772, 3.277, 9.543], [8.57, 1.271, 2.732], [2.078, 4.289, 3.275], [4.177, 10.205, 5.872], [5.978, 6.702, 3.381], [10.355, 8.869, 1.533], [5.901, 4.628, 9.844], [4.757, 2.041, 6.724], [4.853, 4.459, 2.042]]}}, "structure_relaxed_by_dft": {"cubic_cell_side_angstrom": 10.445, "positions_angstrom": {"Al": [[3.827, 9.027, 9.399], [5.788, 7.948, 7.385], [2.899, 3.247, 4.371], [7.909, 3.219, 7.082], [8.987, 7.604, 8.744], [6.267, 8.187, 4.348], [5.107, 1.298, 0.374], [9.661, 9.413, 10.436], [9.69, 4.196, 9.867], [4.357, 4.229, 0.371], [1.596, 5.907, 3.398], [4.514, 5.613, 3.39], [7.577, 5.976, 3.806], [0.424, 9.783, 4.945], [10.199, 1.97, 3.232], [9.715, 7.071, 1.317], [3.356, 6.422, 7.619], [4.826, 3.772, 6.35], [8.401, 6.871, 6.214], [7.214, 3.455, 10.013], [9.047, 1.608, 1.058], [6.801, 5.297, 8.347], [3.826, 0.65, 2.767], [5.681, 3.247, 3.31], [6.899, 0.873, 3.223], [0.854, 6.297, 6.496], [9.906, 4.387, 5.161], [9.541, 1.208, 6.287], [8.674, 4.261, 2.322]], "Hf": [[1.79, 1.641, 10.388], [6.034, 0.689, 6.006], [1.679, 6.548, 10.212], [2.003, 8.85, 2.011], [0.568, 9.705, 7.95], [3.227, 8.56, 5.053], [7.232, 0.193, 8.898], [1.875, 3.806, 7.864], [2.826, 1.024, 6.792]], "N": [[7.36, 6.964, 7.775], [7.719, 1.361, 7.266], [5.466, 1.421, 2.201], [8.293, 4.167, 8.656], [8.614, 3.372, 0.748], [4.557, 4.127, 4.574], [4.404, 7.571, 8.456]], "O": [[6.533, 9.912, 4.226], [8.627, 7.814, 0.076], [9.899, 7.232, 7.095], [5.115, 10.185, 9.943], [8.923, 9.436, 8.623], [8.386, 5.329, 5.344], [0.398, 4.572, 6.715], [2.641, 0.314, 1.388], [3.059, 1.564, 3.991], [6.465, 1.909, 9.849], [10.204, 5.765, 0.014], [2.845, 8.187, 0.278], [1.123, 6.744, 1.857], [9.632, 9.805, 6.174], [1.697, 5.974, 8.237], [5.161, 7.793, 5.672], [0.446, 5.976, 4.733], [6.288, 9.618, 7.446], [2.697, 2.09, 8.546], [1.297, 8.697, 3.922], [6.399, 4.219, 6.963], [2.459, 7.046, 6.207], [3.746, 4.718, 7.399], [0.408, 8.093, 9.32], [8.385, 0.251, 0.24], [0.566, 1.226, 7.335], [3.748, 9.354, 3.202], [3.804, 2.51, 0.312], [9.869, 3.671, 3.483], [2.992, 5.127, 10.297], [6.478, 2.025, 4.526], [2.623, 9.979, 8.462], [7.164, 4.276, 3.189], [3.173, 6.778, 3.568], [0.143, 1.02, 4.585], [7.871, 7.619, 4.724], [1.774, 9.702, 6.115], [8.8, 6.054, 2.45], [0.324, 1.789, 1.557], [0.468, 0.226, 9.847], [2.326, 2.911, 6.054], [9.159, 2.898, 5.872], [0.73, 3.31, 9.58], [8.542, 1.303, 2.746], [2.033, 4.246, 3.283], [4.192, 10.183, 5.876], [5.96, 6.708, 3.387], [10.409, 8.889, 1.533], [5.879, 4.629, 9.831], [4.741, 2.029, 6.751], [4.828, 4.46, 2.04]]}}, "run_times": ["melt and quench on the learned potential PET-MAD-S 1.6 (with VASP's single points, to correct its pressure), 6 runs (96 to 101 atoms): 5,967 to 6,623 s each on 4 vCPUs (AMD EPYC).", "r²SCAN+rVV10 relaxation in VASP, 6 runs (96 to 101 atoms): 205 to 444 s each on 16 vCPUs (AMD EPYC, Intel Xeon).", "r²SCAN response to a field in VASP, 4 runs (96 to 101 atoms): 708 to 1,719 s each on 16 vCPUs (AMD EPYC, Intel Xeon).", "r²SCAN+rVV10 force constants in VASP, 4 runs (96 to 101 atoms): 431 to 795 s each on 16 vCPUs (AMD EPYC, Intel Xeon).", "r²SCAN+rVV10 elastic constants in VASP, 6 runs (96 to 101 atoms): 631 to 938 s each on 16 vCPUs (AMD EPYC, Intel Xeon).", "HSE06 levels in VASP, 4 runs (96 to 101 atoms): 99 to 298 s each on 16 vCPUs (AMD EPYC, Intel Xeon).", "r²SCAN optical spectrum in VASP, 4 runs (96 to 101 atoms): 309 to 538 s each on 16 vCPUs (AMD EPYC, Intel Xeon)."]}